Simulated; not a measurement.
{"formula": "La2PtAgZn", "space_group": "P2_1/m", "property": "orbital make-up of the electronic states", "method": {"name": "r²SCAN, with Löwdin's projections of the states", "program": "our DFT code", "known_error": "In our tests on 61 crystals, our DFT code and VASP agreed within 0.05 eV on a centre and 1 point on a share nine times in ten, but another choice of orbitals often changes a share by 10 to 60% of itself, and typically moves a centre by 0.1 eV, or by 0.3 for an early metal's d and 0.7 for a metal's p."}, "notes": ["Our DFT code projects the states on free atoms' orbitals, made orthogonal by Löwdin's method, and our own script averages over energy, so counts and shares are approximate.", "A shell's centre is the mean energy of the middle 80% of its filled states, over all its element's atoms, and its marks are the means around their 10% and 90% points. Its count includes its share of the bonds, so a formally empty shell has one too.", "In our tests against measurement (in arXiv:1505.05245 and arXiv:2007.11150), r²SCAN put the d states of Zn and Cd 1.6 to 3.2 eV too high.", "Energies are from the Fermi level, and states are counted down to −12 eV, or −17 for La 5d and Zn 3d. A shell may have gaps between its marks, so its centre is a mean and needn't be a level. Weight in a distant band can pull a mark far out, and the centre too.", "Densities of states are of both spins, and are converged to about 5%, except beside narrow peaks and in dips. Those at the Fermi level are averaged over about 0.1 eV, so beside a steep edge they take in its tail.", "The rest of the states lies in shells that aren't named, such as most elements' outer s, or in no orbital, as between the atoms. Most metals' empty p shells aren't projected on, so their neighbours' counts and shares take in part of that weight.", "The d shell of La is wide enough to take in part of the neighbours' states, so its weight in the filled states and at the Fermi level can be too high.", "The f shell of La is empty in the free atom, so its count is mixed in from other states, and its weight in the filled states and at the Fermi level depends much on the projection.", "These states are calculated without spin–orbit coupling, which would split Pt 5d."], "values": {"filled_shells": {"La 5d": {"electrons_per_atom": 2.3, "centre_eV": -2.16, "lower_mark_eV": -5.1, "upper_mark_eV": -0.2}, "La 4f": {"electrons_per_atom": 0.2, "centre_eV": -2.08, "lower_mark_eV": -4.8, "upper_mark_eV": -0.2}, "Pt 5d": {"electrons_per_atom": 8.9, "centre_eV": -3.58, "lower_mark_eV": -4.7, "upper_mark_eV": -2.4}, "Ag 4d": {"electrons_per_atom": 9.8, "centre_eV": -5.12, "lower_mark_eV": -5.6, "upper_mark_eV": -4.7}, "Zn 3d": {"electrons_per_atom": 10.0, "centre_eV": -7.32, "lower_mark_eV": -7.4, "upper_mark_eV": -7.0}}, "states_at_the_fermi_level_per_eV_per_atom": 0.75, "mean_states_per_eV_per_atom_in_ranges_from_the_fermi_level": {"−1.5 to 0 eV": 0.52, "−0.3 to 0 eV": 0.7, "0 to 0.3 eV": 0.77, "0 to 1.5 eV": 0.92}, "shares_at_the_fermi_level_percent": {"La 5d": 61, "La 4f": 7, "Pt 5d": 3, "Ag 4d": 1, "the rest": 28}, "states_at_the_fermi_level_per_eV_per_atom_of_its_element": {"La 5d": 1.14, "La 4f": 0.12, "Pt 5d": 0.12, "Ag 4d": 0.044, "Zn 3d": 0.007}}, "structure": {"cell": {"a": 7.594, "b": 4.6, "c": 7.643, "beta": 111.01}, "sites": [["La", "2e", 0.0436, 0.25, 0.2099], ["La", "2e", 0.6472, 0.25, 0.3672], ["Pt", "2e", 0.092, 0.25, 0.6175], ["Ag", "2e", 0.6531, 0.25, 0.8449], ["Zn", "2e", 0.3322, 0.25, 0.9533]], "relaxed_in": "r²SCAN", "starting_structure": "a calculated one from the Alexandria database"}, "ground_state": {"method": "r²SCAN", "program": "our DFT code", "energy_above_hull_meV_per_atom": 60, "magnetic_order": "none"}, "notes_on_the_results": {"notes": ["Within 1.5 eV of the Fermi level the density of states, per eV and atom and averaged over about 0.1 eV, is highest (1.27) at the upper end of that range. Within 1.5 eV of the Fermi level it is lowest (0.24) at −1.35 eV."]}, "run_times": {"this_property": ["Our DFT code, r²SCAN single point with density of states (10 atoms, 200 k-points, 1,260-point k-mesh for the density of states): 52 s on 16 vCPUs (AMD EPYC)."]}}